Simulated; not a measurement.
{"formula": "Rh4In3Al", "space_group": "P4/mmm", "property": "optical response and colour of a metal", "method": {"name": "r²SCAN", "program": "dft", "known_error": "In our tests on 21 metals, its reflectance near 633 nm missed the measured one by 4 percentage points in the median, but by 19 to 28 in copper, TiN and AuAl₂, and in an earlier test by 38 in VN."}, "notes": ["The spectrum is that of independent particles, without local fields or spin–orbit coupling. The free electrons' damping isn't calculated, but taken as 0.1 eV. The transitions between bands are smeared by 0.1 eV, and their lifetimes, which would smooth peaks and dips, are left out.", "A reflectance is a flat surface's at normal incidence, and the colour is that of its mirror reflection in daylight. They and ε are means over polarisations. The film is free-standing and has that mean ε, and the sunlight is AM1.5G. The sphere is far smaller than the wavelength, and a value for a range is a mean over photon energy.", "The lowest plasmon is taken as the first energy at which ε₁ rises through zero with an ε₂ under 2, or under 5 if that zero is sharp. The strongest peak of energy loss can lie far higher. Over 8 eV ε₁ often grazes zero, so the plasmon can be many eV wide, and another zero could have counted. Its energy hasn't been tested against measurement."], "values": {"unscreened_plasma_energy_of_free_electrons_eV": 4.95, "least_unscreened_plasma_energy_over_polarisations_eV": 4.66, "polarisation_of_plasmon_and_onset": "along c", "lowest_plasmon_eV": 15.16, "interband_onset_eV": null, "reflectance_percent": {"450 nm": 45, "550 nm": 48, "633 nm": 51, "650 nm": 52}, "permittivity_at_633_nm": {"ε1": -0.37, "ε2": 14}, "interband_ε2": {"0.5 eV": 25, "0.75 eV": 35, "1 eV": 24, "1.25 eV": 20, "1.5 eV": 18, "2 eV": 14, "3 eV": 11, "5 eV": 6.3}, "plasmonic_quality_−ε1/ε2_at_633_nm": 0.03, "colour_CIELAB": {"L*": 75, "a*": 0, "b*": 3, "C*": 3}, "sunlight_absorbed_by_an_opaque_piece_percent": 44, "daylight_through_a_10_nm_film_percent": 31, "width_of_hyperbolic_range_eV": 0.0, "absorption_of_a_small_sphere_in_water_um2_per_um3": {"400 to 700 nm": 19, "700 to 1350 nm": 6.2}, "mean_interband_ε2_from_800_to_2500_nm": 25}, "structure": {"cell": {"a": 3.068, "c": 13.295}, "sites": [["Rh", "2g", 0, 0, 0.1314], ["Rh", "2g", 0, 0, 0.3912], ["In", "1c", 0.5, 0.5, 0], ["In", "2h", 0.5, 0.5, 0.2589], ["Al", "1d", 0.5, 0.5, 0.5]], "relaxed_in": "r²SCAN", "starting_structure": "a calculated one from the Alexandria database"}, "ground_state": {"method": "r²SCAN", "program": "dft", "energy_above_hull_meV_per_atom": 16, "magnetic_order": "none"}, "notes_on_the_results": {"notes": ["The free electrons' plasma energy is 4.95 eV (4.7 across c and 5.5 along c). The plasmon is given for light polarised along c, where the crystal conducts best. That polarisation's ε₁ first rises through zero at 3.30 eV, but with an ε₂ of 8.5 that is too damped to count as a plasmon. The lowest zero that is sharp, or has little loss, is the plasmon at 15.16 eV.", "Up to 8 eV, the mean ε₂ of the transitions between bands has local peaks of 37 at 0.7 eV and 10 at 7.0 eV. For light polarised along c, the ε₂ of the transitions between bands is already over 1 at 0.3 eV, the lowest energy that is looked at, so no onset is given. A clear window, in which it stays under 1 just above the plasmon, is looked for only where the plasmon lies under 5 eV.", "At 633 nm, by axis, ε is 2.4 + 16i across c and −5.9 + 11i along c. Depending on the polarisation, it reflects 48% across c and 58% along c, a contrast of 10 points.", "Between 0.5 and 5 eV, a small sphere of it in water absorbs with its most prominent peak at 3.96 eV, where its cross-section for each volume is 45 μm² per μm³ and ε is 0.75 + 6.3i. The sphere's plasmon needs ε₁ near −3.5 and a small ε₂.", "From 0.95 eV to 2.92 eV, ε₁ is negative for one polarisation and positive for another, and that is the widest of several such stretches. But to count as hyperbolic it has to be larger in size than ε₂ in both, and no such range is 0.05 eV wide. Within that stretch it comes nearest at 2.16 eV, where ε is 3.0 + 16i across c and −2.4 + 11i along c."]}, "run_times": {"this_property": ["r²SCAN single point with independent-particle optics (8 atoms, 484 k-points, 59 empty bands, k·p interpolation between the k-points): 16 min on 4 vCPUs (AMD EPYC)."]}}